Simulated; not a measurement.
{"formula": "CsGaS2", "space_group": "C2/c", "property": "Seebeck coefficient against doping and temperature", "of": {"carriers": "holes"}, "method": {"name": "Boltzmann equation at a constant relaxation time, on HSE06's bands with spin–orbit coupling", "program": "The DFT code and BoltzTraP2 26.3.1", "known_error": "In our only tests with gaps over 1 eV in r²SCAN, on three oxides and TiCoSb, whose gaps reach 2.2 eV, it fell short of all 14 measured coefficients, typically by a third. Our tests had bands that were fitted to HSE06's levels at fewer k-points."}, "notes": ["Each mass is that of one parabolic band with as many holes and the same conductivity or Seebeck coefficient.", "The values without an axis are for grains of all orientations side by side. In so low a symmetry the axes are the conductivity's principal ones, which are found anew at each doping and temperature.", "While one sign of carrier conducts, the coefficient depends on how the relaxation time changes with energy, and not on its length. The second set of values has scattering in proportion to the density of states, which in doped crystals missed measurements by more, nearly always falling short, and sometimes had the wrong sign.", "Doping only moves the Fermi level in the static crystal's bands, which is crude at 10²¹ per cm³. Phonon drag and polarons are left out, and whether the crystal can be so doped or so heated isn't calculated.", "The remaining notes are on the crystal's structure and ground state.", "A real form can lie above another if it is made at high pressure or temperature. DFT can also misrank two forms, as r²SCAN puts rutile above anatase, and hcp Co above bcc.", "The gap in r²SCAN+rVV10 is typically 20 to 30% too narrow, by our tests."], "caution": "Some of these results are doubtful; see the notes after them.", "values": {"net_doping_per_cm3": [1e+18, 1e+19, 1e+20, 1e+21], "seebeck_coefficient_microvolt_per_K": {"300 K": [683, 485, 289, 116], "600 K": [774, 576, 378, 190], "900 K": [821, 623, 425, 230]}, "seebeck_coefficient_with_scattering_by_density_of_states_microvolt_per_K": {"300 K": [638, 440, 245, 60], "600 K": [716, 518, 320, 131], "900 K": [773, 575, 377, 187]}, "seebeck_coefficient_by_axis_microvolt_per_K": {"best conducting": {"300 K": [671, 473, 276, 103], "600 K": [763, 564, 368, 184], "900 K": [814, 616, 418, 224]}, "second": {"300 K": [679, 481, 285, 108], "600 K": [764, 565, 367, 175], "900 K": [808, 609, 411, 218]}, "third": {"300 K": [753, 555, 360, 168], "600 K": [824, 625, 427, 228], "900 K": [857, 658, 460, 261]}}, "conductivity_over_relaxation_time_1e18_per_ohm_m_s": {"300 K": [0.01, 0.1, 1.0, 9.3], "600 K": [0.0082, 0.082, 0.81, 7.4], "900 K": [0.0065, 0.065, 0.64, 6.0]}, "conductivity_over_relaxation_time_by_axis_1e18_per_ohm_m_s": {"best conducting": {"300 K": [0.015, 0.15, 1.5, 12], "600 K": [0.011, 0.11, 1.0, 9.4], "900 K": [0.0081, 0.081, 0.8, 7.5]}, "second": {"300 K": [0.013, 0.13, 1.2, 11], "600 K": [0.0095, 0.095, 0.94, 8.1], "900 K": [0.0071, 0.071, 0.7, 6.4]}, "third": {"300 K": [0.0034, 0.034, 0.35, 4.9], "600 K": [0.0044, 0.044, 0.44, 4.6], "900 K": [0.0042, 0.042, 0.42, 4.2]}}, "fermi_level_below_the_valence_band_top_eV": {"300 K": [-0.14, -0.08, -0.02, 0.07], "600 K": [-0.35, -0.23, -0.11, 0.03], "900 K": [-0.58, -0.4, -0.22, -0.03]}, "conductivity_mass_in_electron_masses": {"300 K": [2.7, 2.7, 2.7, 3.0], "600 K": [3.5, 3.5, 3.5, 3.8], "900 K": [4.4, 4.4, 4.4, 4.7]}, "seebeck_mass_in_electron_masses": {"300 K": [4.3, 4.3, 4.3, 4.3], "600 K": [4.4, 4.4, 4.4, 4.4], "900 K": [4.2, 4.2, 4.2, 4.2]}, "highest_power_factor_over_relaxation_time_1e10_W_per_m_K2_s": {"300 K": 13, "600 K": 27, "900 K": 32}, "doping_at_that_power_factor_per_cm3": {"300 K": 6e+20, "600 K": 1e+21, "900 K": 1e+21}, "seebeck_coefficient_at_that_power_factor_microvolt_per_K": {"300 K": 145, "600 K": 190, "900 K": 230}, "gap_of_these_bands_eV": 4.42}, "structure": {"cell": {"a": 7.338, "b": 12.148, "c": 5.9, "beta": 113.45}, "sites": [["Cs", "4e", 0, 0.1443, 0.25], ["Ga", "4e", 0, 0.5033, 0.25], ["S", "8f", 0.1829, 0.3983, 0.0956]], "relaxed_in": "r²SCAN+rVV10", "starting_structure": "a measured one from the Crystallography Open Database"}, "ground_state": {"method": "r²SCAN+rVV10", "program": "dft", "energy_above_hull_meV_per_atom": 26, "magnetic_order": "none"}, "notes_on_the_results": {"notes": ["HSE06's levels were calculated at every k-point. A rough fit to them, from r²SCAN's bands, served only to choose the first of those k-points.", "The bands have a gap of 4.42 eV, against a gap of 3.78 eV in r²SCAN with spin–orbit coupling.", "Within 0.3 eV of their top, the valence bands have maxima at a point near k = (0, 0.43, 0) (one valley), at Γ (one valley, 0.10 eV lower), at Γ (one valley, 0.17 eV lower) and at a point near k = (0.6, 0, −0.6) (2 valleys, 0.22 eV lower). Here k is in the reciprocal axes of the conventional cell. Valleys with a barrier of under 15 meV between them count as one. Where two bands cross, the interpolation can make the crossing look like a valley.", "The sums count the calculated bands' states within 1.2 eV of the band edges, with BoltzTraP2's limit on the Fermi function's argument (fd._FD_XMAX) set to 60. For the second set, our script finds the mean squared velocity at each energy in bins of 0.005 meV, on up to eight randomly shifted k-meshes.", "BoltzTraP2 interpolated the bands from 286 k-points that symmetry leaves distinct, and misses further points near the edges by about 1 meV. As a check, the sums were repeated with those further points in the interpolation, with other random shifts. That changes the given tables of Seebeck coefficients and conductivities by 1% or less, with a coefficient's size taken as at least 86 μV/K and at most 500.", "The highest power factor is sought among the dopings of 10¹⁷ to 10²¹ per cm³ that give the coefficient the carriers' own sign, and leave the Fermi level within 0.5 eV of the gap. At 600 and 900 K it is still rising at one of those limits.", "The remaining notes are on the crystal's structure and ground state.", "The crystal lies 26 meV per atom above another structure of this formula, one from OQMD in space group C2/c too but with its atoms arranged differently."]}, "run_times": {"this_property": ["r²SCAN single point, 2 runs (8 atoms): 7 s (36 k-points) and 11 s (160 k-points) on 4 vCPUs (AMD EPYC).", "r²SCAN single point with band energies, 2 runs (8 atoms, 36 k-points): 10 s (bands at 56 k-points) and 12 s (bands at 98 k-points) on 4 vCPUs (AMD EPYC).", "r²SCAN+SOC single point with band energies, 7 runs (8 atoms, 36 k-points): from 7 s (bands at 11 k-points) to 26 s (bands at 181 k-points) on 16 vCPUs, summing to 1.7 min.", "Gaussian-process model of a hybrid's correction to the bands, 4 runs: 2 to 3 s each on 4 vCPUs (AMD EPYC), summing to 9 s.", "HSE06+SOC single point with band energies, 3 runs (8 atoms, 24 k-points, light settings): from 64 s (bands at 25 k-points) to 2.2 min (bands at 20 k-points) on 16 vCPUs, summing to 5.1 min.", "HSE06+SOC single point with band energies, 4 runs (8 atoms, 24 k-points, light settings): from 3.8 min (bands at 6 k-points) to 14 min (bands at 41 k-points) on 16 vCPUs (Intel Xeon), summing to 42 min.", "BoltzTraP2, band interpolation and Boltzmann transport, 2 runs (8 atoms, 9 bands): 20 s (322 irreducible k-points) and 23 s (286 irreducible k-points) on 4 vCPUs (AMD EPYC).", "BoltzTraP2, band interpolation and search for valleys (8 atoms, 9 bands, 286 irreducible k-points): 4 s on 4 vCPUs (AMD EPYC).", "Together these used 13 vCPU-hours."]}}